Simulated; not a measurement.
{"material": "amorphous SiO₂/largely crystalline HfO₂ with an oxide layer of 50% Lu and 50% V", "family": "dipole layers between amorphous silica and largely crystalline hafnia", "design": {"dopant": "V", "codopant": "Lu", "share": 50}, "added_cations_1e14_per_cm2": {"Lu": 3.63, "V": 3.63}, "method": "Learned potentials made this structure. NEP89 quenched the two films, and PET-MAD relaxed them, and then, with every mass set to 25 u, melted the middle of the stack at 5000 K, held it at 3200 K for 4.5 ps, cooled it to 1400 K in 9 ps and then to 100 K, and relaxed it. r²SCAN at 500 eV (PAW, Γ point, dipole correction) then relaxed it for up to 12 steps, towards 0.12 eV/Å. Atoms tagged 0 stayed where the potentials put them, and those tagged 2 moved as one body. The undoped stacks' and crystalline oxides' values were calculated beforehand in the DFT code, with the same PAW files. A threshold shift is the vacuum step of a blank, which is the same stack with a layer of HfO₂, less this stack's.", "check_against_measurements": "This method missed its check: for six elements, differences between mean shifts were 0.32 V off, where 0.25 was allowed and predicting no change gives 0.44. That supports a large change's direction, and not its size. The other quantities are unchecked. No measured shift was compared for Lu. No measured shift was compared for V.", "limits": "There is no silicon channel, gate metal or fixed charge, and the layer was put at the interface by hand. The potentials have no explicit long-range electrostatics. PET-MAD's energies favour large dipoles more than r²SCAN's do, so it probably exaggerates differences between layers. The slab's free faces can set its gap. The melt's height is fixed by an assumed volume for each oxide, which the added thickness mostly repeats.", "note": "This is one small glass. Its step scatters from glass to glass by 0.6 to 1.2 V, depending on the layer, so only the mean of many is a prediction. A state's shares are as the DFT code divides it among the atoms, and another division would give other shares.", "zero_of_the_shifts": "The blank only adds HfO₂ to HfO₂, which should shift nothing, yet its vacuum step lies 0.26 ± 0.05 V from that of the stack with no layer, for an unknown cause. So the zero of these shifts is unsure by about that much, and those from the blank were mostly more negative than the measured ones. This layer's mean shift is negative from the blank and positive from the stack with no layer, so the calculation doesn't show which way it moves a threshold.", "threshold_shift_of_all_cells_V": {"mean": -0.132, "standard_error": 0.076, "cells": 128, "mean_from_the_stack_with_no_layer": 0.132}, "r2SCAN": {"vacuum_step_hafnia_less_silica_eV": -0.317, "slab_gap_eV": 1.362, "highest_filled_state_shares": {"O": 0.95, "Si": 0.0, "Hf": 0.05, "V": 0.0, "Lu": 0.0}, "lowest_empty_state_shares": {"O": 0.25, "Si": 0.0, "Hf": 0.03, "V": 0.72, "Lu": 0.0}, "threshold_shift_V": -1.111, "largest_force_left_eV_per_angstrom": 0.096, "dopants": {"Lu": {"effective_coordination_number": 5.62, "oxygen_bond_angstrom": 2.224, "share_of_its_oxygens_on_Si": 0.57, "share_of_its_oxygens_on_Hf": 0.57}, "V": {"effective_coordination_number": 4.06, "oxygen_bond_angstrom": 1.752, "share_of_its_oxygens_on_Si": 0.22, "share_of_its_oxygens_on_Hf": 0.78}}, "Si_O_Si_bridges": 40, "oxygens_on_one_Si": 16, "O_O_bonds": 0}, "structure_from_the_learned_potentials": {"cell_angstrom": [10.5, 10.5, 30.0], "elements": "O Si Si Si O O O Si O O O Si Si O Si O Si Si Si O Si O O Si O O O Si Si O O O O O Si O O Si O O Si O O O O Si O O Si O O O O Si O Si O O O Si Si O O Si O O O O O O O O O O O O O O O Hf O O O Hf O O O Hf O O Hf O Hf O O O O Hf O O O Hf O O Hf O O Hf Hf Hf O O O Hf O Hf O O O O O Hf Hf Hf Hf O O O Hf Hf O O Hf O O O Hf Hf Hf O Hf O O O V O O O O O O O O O V Lu Lu Lu O O O O V O V Lu O O", "tags": "001111000001101110010001101001100011101001111100110101001111100011011110122121111112121212212111211222211221211221212212121221111222122211212221111111111111111111111111", "positions_angstrom": [[3.377, 3.662, 6.119], [4.443, 4.417, 7.103], [7.394, 6.909, 9.045], [2.65, 4.782, 12.342], [8.488, 8.087, 13.765], [3.237, 6.392, 15.458], [4.053, 10.207, 8.567], [3.452, 9.07, 7.564], [10.32, 10.194, 5.932], [0.429, 7.787, 7.216], [9.6, 4.135, 7.43], [3.469, 9.781, 12.394], [4.924, 0.344, 9.797], [0.727, 4.237, 5.475], [7.036, 2.449, 18.535], [4.915, 1.954, 9.867], [0.988, 9.123, 10.922], [1.226, 7.245, 8.564], [0.24, 4.218, 8.549], [8.285, 2.61, 14.769], [5.361, 7.169, 7.047], [0.87, 9.965, 8.387], [9.397, 2.346, 5.442], [8.87, 9.175, 12.64], [0.765, 0.294, 10.55], [4.699, 8.564, 6.66], [6.025, 4.202, 10.738], [9.644, 3.925, 5.843], [10.428, 0.563, 9.062], [2.452, 8.865, 11.496], [8.959, 0.218, 9.61], [4.219, 6.012, 6.98], [7.773, 5.666, 8.074], [6.551, 6.678, 6.055], [10.207, 4.002, 11.576], [3.424, 3.786, 11.243], [10.249, 3.667, 9.956], [0.819, 9.331, 6.887], [5.022, 0.685, 17.347], [2.749, 7.837, 8.402], [1.814, 3.294, 6.322], [8.223, 8.312, 8.98], [0.626, 1.835, 15.098], [1.059, 4.911, 11.886], [6.609, 5.75, 12.929], [2.799, 4.788, 15.441], [6.019, 4.172, 6.71], [0.948, 5.666, 8.66], [7.818, 9.626, 9.858], [6.416, 10.29, 9.497], [9.992, 1.498, 7.809], [10.435, 9.035, 12.161], [1.41, 1.772, 5.911], [4.621, 3.529, 10.145], [2.364, 9.515, 6.436], [7.235, 5.285, 6.565], [4.446, 8.993, 13.459], [9.82, 4.918, 14.489], [0.608, 7.93, 9.91], [7.107, 1.853, 15.572], [7.141, 5.152, 11.514], [4.112, 3.984, 8.627], [5.928, 7.349, 8.575], [10.37, 1.303, 6.228], [7.41, 6.432, 10.557], [8.674, 4.595, 11.792], [1.483, 3.366, 7.92], [7.826, 9.211, 11.427], [4.464, 10.391, 11.268], [7.049, 0.197, 15.345], [3.496, 6.129, 12.46], [8.346, 4.826, 5.448], [1.717, 6.534, 20.776], [3.417, 5.288, 22.741], [10.416, 0.036, 22.738], [1.685, 9.045, 20.823], [6.916, 7.815, 22.551], [7.134, 0.996, 19.259], [1.737, 7.01, 17.928], [3.407, 7.958, 20.446], [6.57, 8.801, 18.599], [4.432, 6.865, 18.268], [6.919, 6.136, 18.86], [10.417, 3.814, 24.127], [4.812, 1.175, 20.648], [8.665, 2.52, 24.498], [1.41, 4.616, 16.31], [1.666, 1.15, 23.02], [8.165, 7.752, 16.261], [5.166, 7.772, 24.506], [3.417, 3.812, 24.123], [8.255, 9.367, 20.47], [5.168, 1.149, 23.021], [5.137, 9.011, 20.702], [1.891, 1.41, 20.805], [8.973, 0.021, 13.529], [3.415, 2.561, 22.537], [6.417, 7.28, 17.144], [8.665, 6.813, 20.936], [1.67, 4.96, 24.557], [3.416, 0.034, 22.735], [8.666, 6.406, 23.038], [1.666, 2.52, 24.491], [7.681, 2.231, 17.073], [8.698, 9.519, 15.498], [8.667, 10.216, 24.554], [10.417, 5.29, 22.745], [6.893, 7.747, 20.4], [10.415, 9.069, 24.133], [3.554, 2.686, 20.464], [3.281, 9.39, 18.808], [5.166, 2.518, 24.493], [10.409, 2.565, 22.54], [9.906, 3.46, 15.646], [5.167, 4.959, 24.556], [0.01, 7.594, 20.472], [10.407, 7.816, 22.552], [8.664, 7.773, 24.513], [1.075, 0.585, 17.514], [6.915, 2.563, 22.538], [3.044, 4.504, 19.262], [8.666, 1.153, 23.023], [1.414, 0.011, 19.507], [5.169, 6.401, 23.034], [6.918, 3.812, 24.126], [10.309, 3.651, 17.937], [5.09, 6.554, 20.833], [0.238, 9.787, 15.315], [3.233, 7.908, 16.97], [3.416, 9.068, 24.13], [6.918, 5.288, 22.743], [1.668, 10.215, 24.552], [1.428, 5.142, 18.308], [5.165, 10.215, 24.552], [1.664, 7.773, 24.505], [8.668, 4.961, 24.558], [5.112, 5.093, 19.328], [5.322, 10.364, 19.198], [6.917, 9.067, 24.132], [5.04, 3.933, 20.844], [1.667, 6.402, 23.035], [6.917, 0.035, 22.738], [3.414, 7.813, 22.549], [7.981, 3.57, 19.306], [8.885, 10.269, 19.12], [2.718, 9.602, 15.944], [2.664, 4.202, 13.93], [10.37, 2.634, 12.349], [8.495, 4.951, 16.802], [5.07, 8.495, 16.182], [5.543, 2.164, 15.359], [2.568, 0.331, 13.231], [3.09, 1.523, 15.833], [9.932, 0.949, 19.654], [8.975, 4.674, 18.378], [4.829, 6.861, 13.868], [0.451, 0.882, 13.075], [8.083, 6.114, 14.565], [3.85, 4.0, 16.432], [3.16, 2.062, 18.417], [10.372, 9.056, 19.078], [8.808, 10.232, 17.395], [4.082, 2.272, 16.988], [6.155, 6.128, 15.528], [1.428, 0.372, 15.942], [4.729, 10.449, 15.234], [10.093, 5.867, 19.07], [5.603, 3.205, 18.327]]}, "structure_after_r2SCAN": {"cell_angstrom": [10.5, 10.5, 30.0], "elements": "O Si Si Si O O O Si O O O Si Si O Si O Si Si Si O Si O O Si O O O Si Si O O O O O Si O O Si O O Si O O O O Si O O Si O O O O Si O Si O O O Si Si O O Si O O O O O O O O O O O O O O O Hf O O O Hf O O O Hf O O Hf O Hf O O O O Hf O O O Hf O O Hf O O Hf Hf Hf O O O Hf O Hf O O O O O Hf Hf Hf Hf O O O Hf Hf O O Hf O O O Hf Hf Hf O Hf O O O V O O O O O O O O O V Lu Lu Lu O O O O V O V Lu O O", "tags": "001111000001101110010001101001100011101001111100110101001111100011011110122121111112121212212111211222211221211221212212121221111222122211212221111111111111111111111111", "positions_angstrom": [[3.377, 3.662, 6.119], [4.443, 4.417, 7.103], [7.394, 6.904, 9.039], [2.535, 4.589, 12.324], [8.517, 7.803, 13.657], [2.996, 6.069, 15.378], [4.053, 10.207, 8.567], [3.452, 9.07, 7.564], [10.32, 10.194, 5.932], [0.429, 7.787, 7.216], [9.6, 4.135, 7.43], [3.444, 9.64, 12.285], [4.937, 0.313, 9.794], [0.727, 4.237, 5.475], [6.826, 1.989, 18.408], [4.915, 1.917, 9.836], [0.98, 9.08, 10.865], [1.226, 7.245, 8.564], [0.24, 4.218, 8.549], [8.068, 2.311, 14.66], [5.361, 7.169, 7.047], [0.87, 9.965, 8.387], [9.397, 2.346, 5.442], [8.9, 8.974, 12.624], [0.755, 0.261, 10.552], [4.699, 8.564, 6.66], [5.958, 4.176, 10.677], [9.644, 3.925, 5.843], [10.428, 0.563, 9.062], [2.476, 8.768, 11.306], [8.961, 0.203, 9.606], [4.219, 6.012, 6.98], [7.773, 5.666, 8.074], [6.551, 6.678, 6.055], [10.094, 3.884, 11.553], [3.343, 3.652, 11.198], [10.19, 3.631, 9.921], [0.819, 9.331, 6.887], [4.788, 0.235, 17.23], [2.749, 7.837, 8.402], [1.814, 3.294, 6.322], [8.231, 8.296, 8.951], [0.412, 1.49, 15.041], [0.95, 4.757, 11.887], [6.48, 5.677, 12.845], [2.615, 4.461, 15.395], [6.019, 4.172, 6.71], [0.948, 5.666, 8.66], [7.836, 9.594, 9.858], [6.428, 10.255, 9.517], [9.992, 1.498, 7.809], [10.476, 8.948, 12.136], [1.41, 1.772, 5.911], [4.57, 3.474, 10.124], [2.364, 9.515, 6.436], [7.235, 5.285, 6.565], [4.356, 8.774, 13.324], [9.669, 4.619, 14.445], [0.532, 7.904, 9.873], [6.931, 1.494, 15.457], [7.066, 5.105, 11.453], [4.112, 3.984, 8.627], [5.928, 7.349, 8.575], [10.37, 1.303, 6.228], [7.414, 6.395, 10.538], [8.57, 4.497, 11.771], [1.483, 3.366, 7.92], [7.874, 9.12, 11.404], [4.469, 10.355, 11.259], [6.861, -0.147, 15.159], [3.334, 5.954, 12.461], [8.346, 4.826, 5.448], [1.259, 5.915, 20.518], [3.017, 4.658, 22.553], [10.016, -0.593, 22.55], [1.32, 8.432, 20.645], [6.516, 7.185, 22.363], [6.818, 0.55, 19.167], [1.472, 6.64, 17.799], [3.073, 7.402, 20.242], [6.324, 8.378, 18.491], [4.139, 6.497, 18.157], [6.597, 5.649, 18.656], [10.017, 3.184, 23.939], [4.43, 0.646, 20.511], [8.265, 1.89, 24.31], [1.232, 4.234, 16.253], [1.266, 0.521, 22.833], [7.898, 7.399, 16.125], [4.765, 7.143, 24.318], [3.017, 3.183, 23.936], [7.945, 8.799, 20.412], [4.768, 0.52, 22.833], [4.764, 8.458, 20.513], [1.536, 0.845, 20.609], [8.975, -0.217, 13.563], [3.015, 1.932, 22.349], [6.147, 6.882, 17.007], [8.265, 6.207, 20.757], [1.27, 4.33, 24.37], [3.016, -0.595, 22.547], [8.266, 5.776, 22.85], [1.266, 1.89, 24.304], [7.533, 1.765, 16.969], [8.508, 9.181, 15.444], [8.267, 9.587, 24.367], [10.017, 4.66, 22.557], [6.534, 7.198, 20.249], [10.015, 8.44, 23.945], [3.184, 2.195, 20.328], [2.938, 8.946, 18.666], [4.766, 1.889, 24.305], [10.009, 1.935, 22.352], [9.686, 3.135, 15.571], [4.767, 4.329, 24.368], [-0.407, 7.081, 20.303], [10.007, 7.187, 22.364], [8.264, 7.144, 24.325], [0.901, 0.317, 17.492], [6.515, 1.933, 22.35], [2.704, 4.07, 19.147], [8.266, 0.523, 22.835], [1.024, -0.564, 19.375], [4.768, 5.772, 22.846], [6.518, 3.182, 23.938], [10.024, 3.308, 17.808], [4.733, 5.976, 20.65], [0.044, 9.395, 15.436], [2.954, 7.568, 16.865], [3.016, 8.438, 23.942], [6.518, 4.658, 22.555], [1.268, 9.585, 24.364], [1.097, 4.801, 18.258], [4.765, 9.585, 24.365], [1.264, 7.144, 24.317], [8.268, 4.331, 24.371], [4.76, 4.577, 19.092], [4.993, 9.905, 19.066], [6.516, 8.438, 23.944], [4.736, 3.363, 20.574], [1.266, 5.773, 22.847], [6.517, -0.595, 22.55], [3.014, 7.183, 22.362], [7.745, 3.123, 19.19], [8.507, 9.754, 19.049], [2.521, 9.301, 15.841], [2.537, 3.907, 13.859], [10.206, 2.481, 12.269], [8.155, 4.507, 16.633], [4.814, 8.076, 15.988], [5.358, 1.822, 15.316], [2.51, 0.13, 13.153], [2.873, 1.23, 15.729], [9.556, 0.4, 19.625], [8.629, 4.287, 18.219], [4.668, 6.654, 13.874], [0.393, 0.744, 12.981], [7.94, 5.826, 14.498], [3.714, 3.714, 16.366], [3.036, 1.727, 18.262], [9.978, 8.539, 18.895], [8.489, 9.843, 17.318], [3.934, 1.943, 16.842], [5.958, 5.723, 15.414], [1.22, 0.05, 15.908], [4.514, 10.13, 15.138], [9.689, 5.571, 18.788], [5.444, 2.785, 18.093]]}, "run_times": ["melt and quench of 2 cells with the learned potential PET-MAD, 64 runs (168 atoms): 2,407 to 5,410 s each on 4 vCPUs (AMD EPYC, Intel Xeon).", "r²SCAN relaxation, 128 runs (168 atoms): 108 to 1,601 s each on 16 vCPUs (AMD EPYC, Intel Xeon).", "HSE06 single point, 4 runs (168 atoms): 664 to 1,218 s each on 16 vCPUs (AMD EPYC, Intel Xeon)."]}